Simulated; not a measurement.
{"formula": "Na2CN2", "space_group": "C2/m", "property": "Seebeck coefficient against doping and temperature", "of": {"carriers": "electrons"}, "method": {"name": "Boltzmann equation at a constant relaxation time, on HSE06's bands with spin–orbit coupling, as our own script fitted them to its levels and r²SCAN's", "program": "Our DFT code and BoltzTraP2 26.3.1", "known_error": "In our only tests with gaps over 1 eV in r²SCAN, on three oxides and TiCoSb, whose gaps reach 2.2 eV, it fell short of all 14 measured coefficients, typically by a third."}, "notes": ["BoltzTraP2 interpolated the bands from 458 k-points that symmetry leaves distinct, and misses further points near the edges by about 1 meV.", "Each mass is that of one parabolic band with as many electrons and the same conductivity or Seebeck coefficient.", "The values without an axis are for grains of all orientations side by side. In so low a symmetry the axes are the conductivity's principal ones, which are found anew at each doping and temperature.", "While one sign of carrier conducts, the coefficient depends on how the relaxation time changes with energy, and not on its length. The second set of values has scattering in proportion to the density of states, which in doped crystals missed measurements by more, nearly always falling short, and sometimes had the wrong sign.", "The highest power factor is sought among the dopings of 10¹⁷ to 10²¹ per cm³ that give the coefficient the carriers' own sign, and leave the Fermi level within 0.5 eV of the gap.", "Doping only moves the Fermi level in the static crystal's bands, which is crude at 10²¹ per cm³. Phonon drag and polarons are left out, and whether the crystal can be so doped or so heated isn't calculated.", "The remaining notes are on the crystal's structure and ground state.", "The gap in r²SCAN is typically 20 to 30% too narrow, by our tests."], "caution": "The crystal's structure or ground state is in some doubt; see the notes after the results.", "values": {"net_doping_per_cm3": [1e+18, 1e+19, 1e+20, 1e+21], "seebeck_coefficient_microvolt_per_K": {"300 K": [-448, -254, -93, -22], "600 K": [-538, -341, -158, -43], "900 K": [-591, -394, -204, -64]}, "seebeck_coefficient_with_scattering_by_density_of_states_microvolt_per_K": {"300 K": [-399, -210, -65, -11], "600 K": [-491, -295, -120, -23], "900 K": [-543, -346, -161, -35]}, "seebeck_coefficient_by_axis_microvolt_per_K": {"best conducting": {"300 K": [-448, -254, -93, -22], "600 K": [-538, -342, -159, -44], "900 K": [-592, -394, -205, -66]}, "second": {"300 K": [-448, -255, -93, -22], "600 K": [-539, -342, -159, -45], "900 K": [-592, -395, -205, -66]}, "third": {"300 K": [-446, -253, -91, -20], "600 K": [-536, -339, -156, -39], "900 K": [-588, -390, -200, -56]}}, "conductivity_over_relaxation_time_1e18_per_ohm_m_s": {"300 K": [0.041, 0.41, 4.0, 37], "600 K": [0.04, 0.4, 4.0, 37], "900 K": [0.04, 0.4, 3.9, 37]}, "conductivity_over_relaxation_time_by_axis_1e18_per_ohm_m_s": {"best conducting": {"300 K": [0.049, 0.49, 4.8, 45], "600 K": [0.048, 0.48, 4.8, 45], "900 K": [0.047, 0.47, 4.7, 44]}, "second": {"300 K": [0.045, 0.45, 4.5, 42], "600 K": [0.045, 0.45, 4.4, 42], "900 K": [0.044, 0.44, 4.4, 42]}, "third": {"300 K": [0.029, 0.29, 2.8, 24], "600 K": [0.028, 0.28, 2.8, 24], "900 K": [0.027, 0.27, 2.7, 23]}}, "fermi_level_above_the_conduction_band_bottom_eV": {"300 K": [-0.07, 0.0, 0.1, 0.49], "600 K": [-0.19, -0.07, 0.09, 0.49], "900 K": [-0.34, -0.16, 0.05, 0.48]}, "conductivity_mass_in_electron_masses": {"300 K": [0.69, 0.69, 0.7, 0.76], "600 K": [0.7, 0.7, 0.71, 0.76], "900 K": [0.71, 0.71, 0.72, 0.77]}, "seebeck_mass_in_electron_masses": {"300 K": [0.7, 0.7, 0.71, 0.72], "600 K": [0.71, 0.71, 0.71, 0.73], "900 K": [0.71, 0.71, 0.71, 0.73]}, "highest_power_factor_over_relaxation_time_1e10_W_per_m_K2_s": {"300 K": 3.6, "600 K": 10, "900 K": 18}, "doping_at_that_power_factor_per_cm3": {"300 K": 5e+19, "600 K": 1e+20, "900 K": 3e+20}, "seebeck_coefficient_at_that_power_factor_microvolt_per_K": {"300 K": -128, "600 K": -132, "900 K": -132}, "gap_of_these_bands_eV": 4.51}, "structure": {"cell": {"a": 5.016, "b": 4.953, "c": 5.439, "beta": 108.99}, "sites": [["Na", "4i", 0.3224, 0, 0.693], ["C", "2a", 0, 0, 0], ["N", "4i", 0.1625, 0, 0.2259]], "relaxed_in": "r²SCAN", "starting_structure": "a calculated one from the Materials Project"}, "ground_state": {"method": "r²SCAN", "program": "our DFT code", "energy_above_hull_meV_per_atom": 0, "magnetic_order": "none"}, "notes_on_the_results": {"notes": ["The bands are r²SCAN's, corrected by a fit to HSE06's own levels at 81 k-points. Near the edges the fit misses a point that is left out of it by about 1 meV, on average.", "The bands have a gap of 4.51 eV, against a gap of 3.75 eV in r²SCAN with spin–orbit coupling.", "Within 0.3 eV of their bottom, the conduction bands have minima at Γ (one valley).", "The remaining notes are on the crystal's structure and ground state.", "Only estimates put some other structures of this formula higher, so one may still be lower. They rest partly on a stored DFT result in ABINIT's r²SCAN, shifted by a fit to the scale of our DFT code's r²SCAN, and partly on a structure that a learned potential relaxed, and DFT didn't."]}, "run_times": {"this_property": ["Our DFT code, r²SCAN+SOC single point with band energies, 2 runs (5 atoms, 144 k-points): 9 s (bands at 168 k-points) and 13 s (bands at 257 k-points) on 16 vCPUs (AMD EPYC).", "Our DFT code, r²SCAN+SOC single point with band energies, 3 runs (5 atoms, 144 k-points): from 8 s (bands at 26 k-points) to 10 s (bands at 33 k-points) on 4 vCPUs, summing to 27 s.", "Gaussian-process model of a hybrid's correction to the bands, 3 runs: 1 s each on 4 vCPUs (AMD EPYC), summing to 3 s.", "Our DFT code, HSE06+SOC single point with band energies, 2 runs (5 atoms, 96 k-points, light settings): 23 s (bands at 28 k-points) and 28 s (bands at 20 k-points) on 16 vCPUs (Intel Xeon).", "BoltzTraP2, band interpolation and Boltzmann transport (5 atoms, 3 bands, 458 irreducible k-points): 9 s on 4 vCPUs (AMD EPYC).", "BoltzTraP2, band interpolation and search for valleys (5 atoms, 3 bands, 458 irreducible k-points): 7 s on 4 vCPUs (AMD EPYC).", "Together these used 23 vCPU-minutes."]}}